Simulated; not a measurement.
{"formula": "CrSbO2F6", "space_group": "P-1", "property": "effective masses", "method": {"name": "r²SCAN+U+rVV10 without spin–orbit coupling or phonons, as the bare bands' conductivity masses, averaged over each edge's carriers at 300 K", "program": "The DFT code and BoltzTraP2 26.3.1"}, "notes": ["A carrier's mass is the harmonic mean over directions.", "The distance to the next band is the least at one k-point, among the states within 0.1 eV of the edge.", "The moments are held in their order, which a real crystal may have lost at 300 K. Another order, even of nearly the same energy, can halve or double a heavy mass.", "Values are capped at 50 mₑ. A heavier mass is only rough, and the interpolation's noise can make it far too light.", "These masses can depend strongly on the U, and with the same U two codes differed by a quarter in one of our tests. Real carriers in such a crystal may hop as small polarons, which are left out.", "The remaining notes are on the crystal's structure and ground state.", "In our tests on five chlorides and bromides, the gap in r²SCAN with a U was up to 1.5 eV too narrow. We have tested no fluoride, whose gap may be several eV too narrow.", "r²SCAN+U+rVV10 can choose the wrong magnetic order, or give one to a crystal that really has none."], "caution": "Some of these results are doubtful; see the notes after them.", "structure": {"cell": {"a": 5.652, "b": 6.658, "c": 7.166, "alpha": 87.32, "beta": 68.91, "gamma": 89.77}, "sites": [["Cr", "2i", 0.1748, 0.2181, 0.2169], ["Sb", "2i", 0.3907, 0.756, 0.2575], ["O", "2i", 0.1537, 0.9646, 0.2217], ["O", "2i", 0.4576, 0.2746, 0.0382], ["F", "2i", 0.018, 0.7083, 0.908], ["F", "2i", 0.1438, 0.5591, 0.258], ["F", "2i", 0.2218, 0.7775, 0.5394], ["F", "2i", 0.2312, 0.2423, 0.4334], ["F", "2i", 0.3716, 0.0434, 0.7551], ["F", "2i", 0.3998, 0.4466, 0.7075]], "relaxed_in": "r²SCAN+U+rVV10 (U = 1 eV on Cr)", "starting_structure": "a calculated one from the Open Quantum Materials Database"}, "values": {"electron_mass_mₑ": "over 50", "electron_masses_by_direction_mₑ": {"at 39° from the normal to the ac plane": "over 50", "at 12° from the normal to the ab plane": "over 50", "at 39° from the normal to the bc plane": "over 50"}, "electron_mass_within_layers_mₑ": "over 50", "electron_density_of_states_mass_mₑ": 22, "effective_density_of_conduction_states_at_300_K_per_cm3": 2.6e+21, "distance_to_the_next_conduction_band_of_its_spin_eV": 0.0, "hole_mass_mₑ": "over 50", "hole_masses_by_direction_mₑ": {"at 38° from the normal to the ac plane": "over 50", "at 38° from a": "over 50", "at 5° from the normal to the ab plane": "over 50"}, "hole_mass_within_layers_mₑ": "over 50", "hole_density_of_states_mass_mₑ": 22, "effective_density_of_valence_states_at_300_K_per_cm3": 2.6e+21, "distance_to_the_next_valence_band_of_its_spin_eV": 0.04}, "ground_state": {"method": "r²SCAN+U+rVV10", "program": "dft", "energy_above_hull_meV_per_atom": 132, "magnetic_order": "antiferromagnetic"}, "notes_on_the_results": {"notes": ["Electrons: 54 mₑ at 39° from the normal to the ac plane, 230 at 12° from the normal to the ab plane and 400 at 39° from the normal to the bc plane, with a harmonic mean of 120. Within the layers the mass runs from 70 mₑ at 23° from the normal to the ac plane to 290 at 35° from the normal to the ab plane, with a harmonic mean of 110. Their density-of-states mass, with all bands and valleys, is 22.1 mₑ. At the edge's own wavevector, the next band of its spin lies 0.05 eV higher. Among the states within 0.1 eV of the edge, that vertical distance falls to zero.", "Holes: 65 mₑ at 38° from the normal to the ac plane, 260 at 38° from a and 770 at 5° from the normal to the ab plane, with a harmonic mean of 150. Within the layers the mass runs from 82 mₑ at 17° from the normal to the ac plane to 520 at 31° from the normal to the ab plane, with a harmonic mean of 140. Their density-of-states mass, with all bands and valleys, is 22.2 mₑ. At the edge's own wavevector, the next band of its spin lies 0.09 eV lower. Among the states within 0.1 eV of the edge, that vertical distance falls to about 0.04 eV.", "The gap of these bands, 1.06 eV, is well under HSE06's, 2.81, but HSE06 can overstate the gaps of such compounds, so either may be the nearer.", "The magnetic cell is twice as large as the crystal's primitive cell. That folds the bands, so the next band can be the same one, brought from another wavevector."], "on_the_method": {"known_error": "We have no test on magnets or on bands as narrow as its electrons' and holes', whose masses depend strongly on the functional and the U, and whose real carriers often hop as small polarons."}}, "run_times": {"this_property": ["r²SCAN+U+rVV10 single point with band energies, 5 runs (40 atoms, 80 k-points, spin-polarised): from 2.0 min (bands at 1 k-point) to 7.7 min (bands at 320 k-points) on 16 vCPUs, summing to 23 min.", "BoltzTraP2, band interpolation and Boltzmann transport (40 atoms, 8 bands, 62 irreducible k-points): 4 s on 4 vCPUs (AMD EPYC).", "Together these used 6.1 vCPU-hours."]}}